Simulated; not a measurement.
{"formula": "LiBa4Ga5Se12", "space_group": "P-42_1c", "property": "relaxed structure and ground state", "method": {"name": "LDA", "program": "dft", "in_general": "The crystal is relaxed with density functional theory in a plane-wave PAW code, using LDA, the local density approximation, with spin. DFT starts from a learned potential's guess (PET-MAD or PET-OMat) where that lies near the starting structure, and from the starting structure too where the guess goes far. A few collinear magnetic orders are tried wherever a moment survives, and the relaxation keeps the starting symmetry unless such an order lowers it. All this is at 0 K, for perfectly ordered crystals, without zero-point energy, spin–orbit coupling, a Hubbard U or long-range dispersion forces.", "caveats": ["Its PAW files were made for PBE, and in tests two programs' LDA formation energies typically differed by 0.01 eV per atom, and by 0.02 in oxides."]}, "structure": {"cell": {"a": 13.392, "c": 6.402}, "sites": [["Li", "2a", 0, 0, 0], ["Ba", "8e", 0.0197, 0.3068, 0.0462], ["Ga", "2b", 0, 0, 0.5], ["Ga", "8e", 0.1429, 0.7554, 0.5495], ["Se", "8e", 0.0116, 0.6406, 0.5453], ["Se", "8e", 0.0964, 0.9029, 0.7394], ["Se", "8e", 0.1944, 0.7956, 0.202]], "relaxed_in": "LDA", "starting_structure": "a measured one from the Crystallography Open Database", "before_relaxation": {"space_group": "P-42_1c", "cell": {"a": 13.591, "c": 6.515}, "sites": [["Li", "2a", 0, 0, 0], ["Ba", "8e", 0.0224, 0.2997, 0.0478], ["Ga", "2b", 0, 0, 0.5], ["Ga", "8e", 0.1416, 0.7566, 0.553], ["Se", "8e", 0.0123, 0.6405, 0.5455], ["Se", "8e", 0.0896, 0.9, 0.7392], ["Se", "8e", 0.196, 0.7919, 0.2097]]}}, "values": {"volume_Å3_per_atom": 26.09, "density_g_per_cm3": 5.36, "formation_energy_eV_per_atom": -1.229, "band_gap_eV": 1.88, "least_direct_gap_eV": 1.88, "magnetic_order": "none"}, "measured": ["Measured at 93 K: a = 13.591 Å and c = 6.515 Å (Yin et al., Dalton Transactions, 2012; COD 7018053). The relaxed volume is 4.6% smaller. In the measured cell, the relaxed fractional coordinates put every atom within 0.11 Å of its measured place."], "notes_on_the_results": {"notes": ["Relaxed LiBa₄Ga₅Se₁₂: space group P-42_1c, 44 atoms in the primitive cell, 26.09 Å³ per atom, 5.36 g/cm³", "Neighbours: Li has 4 Se at 2.48 Å [LiSe₄ tetrahedron, angles 95 to 117°]. Ba has 9 Se (7 at 3.19 to 3.33 and 2 at 3.76 to 4.16 Å), 3 Ga (1 at 3.75, 1 at 3.94 and 1 at 3.98 Å) and 1 Li at 4.13 Å [1 more Se at 4.76 Å]. Ga1 and Ga2 have 4 Se at 2.34 to 2.41 Å [GaSe₄ tetrahedron, angles 100 to 115°]. Se1 has 1 Ga at 2.34 Å and 4 Ba at 3.19 to 3.31 Å. Se2 has 2 Ga at 2.39 and 2.40 Å, 1 Li at 2.48 Å and 2 Ba at 3.30 and 3.76 Å. Se3 has 2 Ga at 2.39 and 2.41 Å (106° apart) and 3 Ba (1 at 3.30, 1 at 3.33 and 1 at 4.16 Å). The shortest Li–Ga distance is 3.20 Å and Ga–Ga 3.81 Å.", "Formation energy: −1.229 eV per atom, from bcc Li (space group Im-3m), bcc Ba (space group Im-3m), α-Ga (space group Cmce) and trigonal Se (space group P3_121).", "Magnetism: no moments survive from a start with parallel spins.", "Band gap (LDA): 1.88 eV, direct, at Γ."]}, "run_times": {"this_calculation": ["The learned potential PET-MAD, first guess at the structure, which DFT may not use (44 atoms): 14 s on 4 vCPUs (Intel Xeon).", "LDA single point, 2 runs (44 atoms): 52 s (8 k-points, spin-polarised) and 3.0 min (32 k-points) on 4 vCPUs.", "LDA relaxation (44 atoms, 8 k-points, 6 steps): 26 s on 16 vCPUs (AMD EPYC).", "LDA single point with band energies (44 atoms, 8 k-points, bands at 46 k-points): 64 s on 16 vCPUs (AMD EPYC).", "LDA single point with band energies (44 atoms, 8 k-points, bands at 5 k-points): 2.6 min on 4 vCPUs (Intel Xeon).", "Together these used 51 vCPU-minutes."]}}